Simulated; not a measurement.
{"step": "CHNH* → CH* + NH*", "face": "CoSi₂(110)", "about": "Part of a network of reactions for the thermal atomic layer deposition of CoSi2 on itself. The slab was cut from the crystal at rev-vdW-DF2's lattice (a = 5.349 Å), and is 7.6 Å thick, with its lowest 60% of atoms held and Co and Si outermost. In rev-vdW-DF2 its surface energy is 16% above that of the lowest face that was tried, (111), at chemical potentials midway between those of the film's equilibria with its two neighbouring solids. In rev-vdW-DF2's tests of this slab with Cl, CO and an adatom, a finer k-mesh than the energies' moved an energy of adsorption by up to 0.03 eV (1.8%), a wider cell (where the site was the same) by 0.02 eV (1.3%), and more held layers by 0.03 eV (1.8%), where the percentages are of those energies' mean size.", "method": "Plane-wave PAW DFT in our DFT code. rev-vdW-DF2 made the structures and vibrations, from starts that learned potentials proposed, and r²SCAN+rVV10, optB88-vdW and RPBE are single points on those structures. optB88-vdW is close kin to rev-vdW-DF2, so their agreement shows little, and RPBE has no dispersion, so it binds large fragments too weakly. A star marks what is adsorbed. Each fragment is alone in its cell on a clean face, where a film that grows is crowded and rough. Energies are electronic, with no zero-point energy unless they say so. The slab is Co30Si60, with its lowest 54 atoms held, in a cell of 1.21 nm² by 22.5 Å, with a dipole correction. Its k-mesh is 2×2 shifted for structures and 3×3 shifted for energies, which are extrapolated from a Gaussian smearing of 0.2 eV. Each energy had a search for lower electronic states. rev-vdW-DF2's also tested for a magnet, and the other methods have spin only where it found one. Wavenumbers are with the slab held still, so by the reduced mass the stretch of a bond to one of its atoms is too low, by up to about half where that atom is much the lighter. Reactants and products are each at their lowest found, and apart, from runs that aren't among those timed here. Atoms count as bonded within 1.22 times the sum of their covalent radii plus 0.1 Å, and hollows of different stacking aren't told apart.", "search": "The learned potential PET-MAD began 18 scans and 40 guesses with the bonds half made, and refined the lowest, which it also tried at 24 other places. Another learned potential climbed from 32 copies of the lowest tops. DFT tried 1 of the lowest paths, and a lower one may exist. Moves between sites and conformers are taken to be faster than the step. One calculator jumped between all these structures, which is the likely cause of any warning on its trajectory's energy.", "known_errors": ["Against 15 barriers of small molecules on Ru, Rh, Ir and NiAl, derived from measurements (three are those of functionals that match molecular beams, one of them RPBE), the mean absolute error was 0.41 eV (46% of the mean size) in rev-vdW-DF2, 0.50 (55%) in r²SCAN+rVV10, 0.35 (39%) in optB88-vdW and 0.16 (18%) in RPBE. On average rev-vdW-DF2 put the 7 from the gas 0.56 eV (77%) too low, the 5 splittings on the surface 0.29 eV (31%) too low and the 3 recombinations 0.28 eV (22%) too high. In rev-vdW-DF2, 29 differences between them of over 0.2 eV (0.87 on average) were 58% off, and 86% had the right sign. So rev-vdW-DF2 missed our pass mark (0.2 eV and 25%, with differences under 50% off and 85% right in sign). RPBE met it. Trends between faces are barely tested. No measured case had a halogen, a precursor or a large ligand, or was on Mo or a silicide.", "A random 162 steps were searched again on PET-MAD alone, about three times as hard and from another seed. In rev-vdW-DF2 its top was over 0.1 eV lower (about 14% of a typical barrier) in 24, and that much higher in 11. Only 10 of the lower ones were converged saddles that lead to the products, and those were at most 0.5 eV lower.", "As a test of the program alone, VASP made r²SCAN+rVV10 single points on the same structures for 1099 steps of smaller fragments without spin. Its barriers differed from our DFT code's by a mean 0.004 eV (0.6% of their mean size), and by at most 0.03."], "outcome": "The top is a saddle that was converged on DFT's forces, with a negative curvature along its mode. DFT relaxations from its two sides gave the structures before and after it. Those could stop at 0.05 eV/Å, so either may be a shelf and no true minimum.", "top_above_the_reactants_eV": {"rev-vdW-DF2": 0.96, "r²SCAN+rVV10": 0.93, "optB88-vdW": 1.03, "RPBE": 1.14, "range": "0.21 eV, 21% of their mean size (0.10 eV without RPBE)"}, "reaction_energy_eV": {"rev-vdW-DF2": -0.55, "r²SCAN+rVV10": -0.83, "optB88-vdW": -0.49, "RPBE": -0.44, "range": "0.39 eV, 68% of their mean size (0.34 eV without RPBE)", "signs": "agree"}, "rates": {"about": "By transition-state theory, at kT/h over the highest in free energy of the top and the two sides, with no tunnelling, diffusion or count of equivalent paths. Where two fragments meet, a constant is per site, and is to be multiplied by both coverages. The adsorbate's atoms vibrate harmonically on a rigid slab, with imaginary modes and those under 50 cm⁻¹ raised to that, which understates the entropy of what is loosely bound.", "°C": [200, 300, 400], "forward": {"rev-vdW-DF2_zero_point_change_to_the_top_eV": -0.09, "rev-vdW-DF2_prefactor_over_the_top_at_300_°C_per_s": "4.0e+12", "log10_rate_constant_per_s": {"rev-vdW-DF2": [3.3, 5.0, 6.2], "r²SCAN+rVV10": [3.6, 5.2, 6.4], "optB88-vdW": [2.6, 4.4, 5.6], "RPBE": [1.4, 3.4, 4.8], "range": [2.2, 1.8, 1.6], "range_without_RPBE": [1.0, 0.8, 0.8]}}, "backward": {"rev-vdW-DF2_zero_point_change_to_the_top_eV": -0.02, "rev-vdW-DF2_prefactor_over_the_top_at_300_°C_per_s": "5.4e+12", "log10_rate_constant_per_s": {"rev-vdW-DF2": [-3.2, -0.4, 1.6], "r²SCAN+rVV10": [-5.9, -2.6, -0.3], "optB88-vdW": [-3.3, -0.5, 1.5], "RPBE": [-3.9, -1.0, 1.1], "range": [2.7, 2.2, 1.9], "range_without_RPBE": [2.7, 2.2, 1.9]}}}, "in_rev-vdW-DF2": {"apart": {"CHNH*": "C to 1 Si; N to 1 Si", "CH*": "C to 2 Co and 2 Si", "NH*": "N to 2 Si"}, "along_the_path": {"before": {"eV_against_the_top_on_the_structures_mesh": -0.43, "parting_C1–N3_Å": 1.5, "bonded": "C to 1 Co and 1 Si; N to 2 Si"}, "top": {"eV_against_the_top_on_the_structures_mesh": 0.0, "parting_C1–N3_Å": 2.05, "bonded": "C to 1 Co and 1 Si; N to 2 Si"}, "after": {"eV_against_the_top_on_the_structures_mesh": -0.55, "parting_C1–N3_Å": 3.13, "bonded": "C to 1 Co and 1 Si; N to 2 Si"}}, "at_the_top": {"bonds_to_the_slab_Å": {"C1–Co(s)": [1.85], "C1–Si(s)": [1.91], "N3–Si(s)": [1.83, 1.84]}, "own_bonds_Å": {"C1–H2": 1.09, "N3–H4": 1.03}, "bader_charge_e": -2.0, "bader_charges_e": {"C1": -0.84, "H2": 0.07, "N3": -1.62, "H4": 0.38}, "work_function_eV": {"clean": 5.09, "with_it": 4.67}, "d_band_centre_of_the_bonded_atoms_when_clean_eV": -1.17, "largest_move_of_a_slab_atom_Å": 0.22, "wavenumbers_cm-1": "353i 275 400 463 525 571 676 732 958 970 3045 3370", "structure_Å": "C1 0.00 0.00 1.18; H2 0.07 -0.04 2.27; N3 -0.63 -1.95 1.11; H4 -0.58 -2.19 2.11; Co(s) 1.43 0.17 0.01; Si(s) -0.65 1.46 0.13; Si(s) -1.85 -2.76 0.00; Si(s) 0.79 -2.02 -0.03"}}, "run_times": ["a search for a fragment's poses with the learned potential PET-MAD (94 atoms): 399 s on 16 vCPUs (Intel Xeon).", "a search for a step's saddles with the learned potential PET-MAD (94 atoms): 787 s on 16 vCPUs (Intel Xeon).", "rev-vdW-DF2 search for a saddle and its ends in our DFT code, with the learned potential PET-MAD choosing the steps (94 atoms): 653 s on 16 vCPUs (Intel Xeon).", "rev-vdW-DF2 relaxation of a slab in our DFT code (90 atoms): 25 s on 16 vCPUs (AMD EPYC).", "rev-vdW-DF2 single point on a slab in our DFT code, with a search for lower electronic states, 3 runs (90 to 94 atoms): 28 to 478 s each on 16 vCPUs (AMD EPYC, Intel Xeon).", "r²SCAN+rVV10 single point on a slab in our DFT code, with a search for lower electronic states, 2 runs (90 to 94 atoms): 231 to 234 s each on 16 vCPUs (Intel Xeon).", "optB88-vdW single point on a slab in our DFT code, with a search for lower electronic states, 2 runs (90 to 94 atoms): 46 to 59 s each on 16 vCPUs (AMD EPYC, Intel Xeon).", "RPBE single point on a slab in our DFT code, with a search for lower electronic states, 2 runs (90 to 94 atoms): 50 to 95 s each on 16 vCPUs (Intel Xeon).", "searches for saddles and their ends with a learned potential, and not DFT (94 atoms): 17 s on one shared H100.", "rev-vdW-DF2 force constants of an adsorbate by finite differences in our DFT code (94 atoms): 405 s on 16 vCPUs (Intel Xeon)."]}